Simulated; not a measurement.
{"formula": "PdCrO2", "space_group": "R-3m", "property": "the elastic constants, and the bulk, shear and Young's moduli", "method": {"name": "small strains, starting from the crystal as relaxed in vdW-DF3-opt2", "program": "VASP 6.6.1", "run_in": "vdW-DF3-opt2", "as_run": ["VASP strained the relaxed crystal, in vdW-DF3-opt2."], "by_quantity": ["bulk modulus: vdW-DF3-opt2, Hill's mean"], "in_general": "The cell is strained slightly along each independent direction, its atoms are relaxed, and the elastic constants are read from the stresses, in the ground state's own method and magnetic order. The moduli are Hill's means for a dense polycrystal at 0 K. They say how a perfect crystal gives at first, and nothing of when it yields or breaks. Our DFT code, VASP or ABINIT gives the forces and stresses, and our own scripts fit the constants to them. Outside our DFT code they also relax the atoms, and they correct VASP's stress for its cutoff.", "caveats": ["The ground state's runs didn't search the filling of the open d or f shell, so a state of lower energy, perhaps with a gap, may have been missed."]}, "notes": ["VASP strained the relaxed crystal, in vdW-DF3-opt2."], "values": {"bulk_modulus_in_GPa": 177, "shear_modulus_in_GPa": 64, "Young's_modulus_in_GPa": 170}, "structure": {"cell": {"a": 2.887, "c": 18.316}, "sites": [["Pd", "3a", 0, 0, 0], ["Cr", "3b", 0, 0, 0.5], ["O", "6c", 0, 0, 0.11]], "relaxed_in": "vdW-DF3-opt2", "starting_structure": "a calculated one from the Materials Project"}, "notes_on_the_results": {"notes": ["Elastic constants in GPa (atoms relaxed under strains of about 2%, x along a and y in the plane of a and b, averaged over magnetic domains): C₁₁ = 219, C₁₂ = 102, C₁₃ = 147, C₃₃ = 520, C₄₄ = 48.9, C₁₄ = −7.4.", "A polycrystal, by Hill's mean: bulk modulus 177 GPa, shear modulus 63.6 GPa, Young's modulus 170 GPa, Poisson's ratio 0.34."]}, "run_times": {"this_calculation": ["The learned potential PET-OMat, finite-difference Hessian to precondition DFT's relaxation, 9 runs (16 atoms): 13 to 18 s each on 4 vCPUs (AMD EPYC), summing to 2.4 min.", "VASP, vdW-DF3-opt2 relaxation in a fixed cell for the elastic constants, 9 runs (16 atoms, 1,100 k-points, spin-polarised): from 36 min (2 steps) to 4.2 h (5 steps) on 32 vCPUs, summing to 21 h.", "Together these used 681 vCPU-hours."]}}